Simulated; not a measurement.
{"material": "amorphous Zr₀.₆La₀.₄O₁.₈ on 4H-SiC", "family": "amorphous insulators on GaN and silicon carbide", "design": {"channel": "4H-SiC", "host": "Zr", "guest": "La", "share": 0.4, "nitrogen": 0}, "what": "one cell of amorphous Zr₀.₆La₀.₄O₁.₈", "formula": "La14Zr21O63", "method": "Quenched from the melt with the learned potential PET-MAD, which also gave the vibrations, and relaxed with its cell in r²SCAN (our DFT code). The gap with vibrations is from one snapshot, so its difference from the gap at rest is noisy. A gap is at Γ. It passes over one filled level for every 20 anions, and up to as many empty ones that are spread over fewer than ten atoms. The optical permittivity is from r²SCAN in VASP.", "check_against_measurements": {"summary": "Barriers for holes were compared with 18 photoemission values from three groups, mostly of simple oxides on GaN. A change of insulator within one group's values was 0.63 eV off, against 1.03 eV for predicting no change, but among the metal oxides alone it was hardly better than predicting no change. Barriers for electrons failed the same check (1.6 eV off, no better than no change), and oxynitrides, the interface's own dipole and the other properties are unchecked.", "properties": {"barrier for holes": {"bar": "missed, with an error in a change of 0.63 eV, where 0.5 was allowed and predicting no change gives 1.03", "least_change_taken_as_resolved": "0.65 eV"}}, "failed": {"barrier for electrons": "an error in a change of 1.63 eV, against a bar of 0.50 and 1.60 for predicting no change"}}, "known_limit": "Against 12 measured cases on GaN and SiC, ten of this method's conduction edges were within about 0.8 eV, as often high as low. MgO's was about 3 eV too low, and that of an oxide of Al and Ti 1.5 eV too high. So a change in the barrier for electrons between insulators was no better than predicting none.", "caveats": ["By our own rule, a cell is partly crystallised if its cations' strongest Bragg peak is over half a perfect crystal's. Glassy ones have 0.15 to 0.4 of it, and some lie between.", "The hybrid's gaps of these glasses can miss those of real films by about 2 eV either way. Silica's is 9.9 eV against a measured 8.9 (Afanas'ev and Stesmans, 2000), and MgO's barriers on GaN are 2.3 eV for holes and 0.1 for electrons, against a measured 1.2 and 2.8 (Supardan and colleagues, 2019)."], "quench_ps": 13.8, "partly_crystallised": false, "density_g_cm3": 5.427, "optical_permittivity_zz": 4.219, "gap_ev": {"r2scan": 4.225, "hse06": 5.273, "dielectric_dependent_pbe0": 5.915, "dielectric_dependent_pbe0_with_vibrations": 5.495}, "cations": {"La": {"anions_around": 7.357, "median_bond_angstrom": 2.517}, "Zr": {"anions_around": 6.19, "median_bond_angstrom": 2.107}}, "largest_force_left_ev_angstrom": 0.052, "structure_from_learned_potential": {"lattice_angstrom": [[11.429, 0.0, 0.0], [0.0, 11.429, 0.0], [0.0, 0.0, 11.429]], "sites_fractional": [["O", 0.4121, 0.8743, 0.1551], ["Zr", 0.9416, 0.2746, 0.5242], ["O", 0.4552, 0.6464, 0.2848], ["O", 0.7627, 0.2884, 0.1988], ["Zr", 0.6206, 0.3012, 0.112], ["Zr", 0.0291, 0.457, 0.9727], ["O", 0.9638, 0.0353, 0.9873], ["Zr", 0.1648, 0.8027, 0.6781], ["O", 0.983, 0.6318, 0.3897], ["O", 0.4384, 0.37, 0.4276], ["La", 0.1332, 0.0419, 0.4977], ["O", 0.2581, 0.3327, 0.2975], ["O", 0.6701, 0.4075, 0.7678], ["O", 0.091, 0.9797, 0.3027], ["O", 0.4633, 0.0009, 0.9307], ["La", 0.7194, 0.1248, 0.3532], ["La", 0.2612, 0.9807, 0.8747], ["Zr", 0.3832, 0.4841, 0.2925], ["O", 0.9635, 0.8007, 0.1679], ["Zr", 0.2274, 0.2487, 0.7517], ["O", 0.5253, 0.1545, 0.4509], ["O", 0.7206, 0.7114, 0.2271], ["Zr", 0.5043, 0.0283, 0.1044], ["La", 0.3001, 0.3508, 0.0352], ["O", 0.0412, 0.8965, 0.7836], ["O", 0.6344, 0.9098, 0.2987], ["O", 0.877, 0.2104, 0.7384], ["O", 0.4647, 0.3542, 0.1874], ["O", 0.5909, 0.1712, 0.9993], ["Zr", 0.9816, 0.5664, 0.5523], ["O", 0.6908, 0.981, 0.5277], ["O", 0.8276, 0.0474, 0.1999], ["La", 0.5331, 0.3354, 0.6112], ["O", 0.3091, 0.3765, 0.6407], ["O", 0.9084, 0.3122, 0.9482], ["O", 0.9673, 0.269, 0.3542], ["O", 0.5629, 0.1524, 0.2228], ["O", 0.2644, 0.5304, 0.4155], ["O", 0.7083, 0.6968, 0.5664], ["Zr", 0.5472, 0.7046, 0.647], ["Zr", 0.4869, 0.1712, 0.8483], ["La", 0.3036, 0.694, 0.0486], ["La", 0.6517, 0.8606, 0.8812], ["O", 0.6035, 0.1521, 0.7118], ["O", 0.1085, 0.8208, 0.5018], ["O", 0.5256, 0.8631, 0.7163], ["Zr", 0.5538, 0.764, 0.1936], ["O", 0.1942, 0.7683, 0.2582], ["Zr", 0.9582, 0.0565, 0.822], ["Zr", 0.7612, 0.1, 0.6426], ["O", 0.9277, 0.094, 0.5456], ["O", 0.5475, 0.6851, 0.0421], ["O", 0.3749, 0.1516, 0.7038], ["O", 0.6274, 0.6667, 0.8135], ["O", 0.1192, 0.2459, 0.5927], ["O", 0.8583, 0.8599, 0.3659], ["O", 0.4826, 0.5388, 0.6913], ["Zr", 0.411, 0.2089, 0.3251], ["La", 0.2735, 0.5536, 0.7554], ["O", 0.0831, 0.6316, 0.6718], ["O", 0.6413, 0.4466, 0.0114], ["O", 0.8929, 0.5292, 0.876], ["La", 0.0228, 0.7926, 0.9696], ["O", 0.6377, 0.9144, 0.0821], ["O", 0.171, 0.3863, 0.8553], ["O", 0.2897, 0.1753, 0.4543], ["O", 0.1046, 0.3418, 0.0945], ["La", 0.3191, 0.7402, 0.4278], ["Zr", 0.8346, 0.3804, 0.794], ["O", 0.3196, 0.9447, 0.3895], ["O", 0.238, 0.7694, 0.8434], ["O", 0.1934, 0.8982, 0.0511], ["O", 0.125, 0.6082, 0.9741], ["O", 0.8143, 0.7903, 0.9996], ["Zr", 0.5495, 0.5146, 0.8678], ["O", 0.3209, 0.711, 0.6274], ["Zr", 0.2363, 0.3479, 0.4833], ["O", 0.2528, 0.9516, 0.6499], ["Zr", 0.2454, 0.9471, 0.2222], ["O", 0.3819, 0.5407, 0.9289], ["O", 0.2716, 0.5231, 0.1606], ["O", 0.3446, 0.1004, 0.1826], ["O", 0.8907, 0.4333, 0.6261], ["O", 0.31, 0.1854, 0.9162], ["Zr", 0.8008, 0.8783, 0.1774], ["La", 0.7756, 0.5973, 0.0618], ["Zr", 0.0275, 0.8025, 0.3336], ["La", 0.4513, 0.998, 0.565], ["O", 0.9477, 0.515, 0.1219], ["La", 0.0814, 0.4687, 0.2679], ["O", 0.5178, 0.7957, 0.4867], ["O", 0.069, 0.4336, 0.4855], ["O", 0.7971, 0.9864, 0.7755], ["O", 0.754, 0.2484, 0.5285], ["La", 0.9423, 0.1979, 0.1247], ["O", 0.4666, 0.3428, 0.8451], ["Zr", 0.7008, 0.8268, 0.4458], ["O", 0.1212, 0.1181, 0.7925]]}, "structure_after_r2scan": {"lattice_angstrom": [[11.54, 0.053, 0.233], [0.053, 11.493, -0.075], [0.233, -0.075, 11.237]], "sites_fractional": [["O", 0.4109, 0.8604, 0.1667], ["Zr", 0.9247, 0.2663, 0.5293], ["O", 0.4695, 0.643, 0.3064], ["O", 0.7533, 0.2837, 0.1737], ["Zr", 0.6189, 0.2887, 0.0766], ["Zr", 0.0287, 0.4548, 0.9725], ["O", 0.0089, 0.0619, 0.9773], ["Zr", 0.1674, 0.8087, 0.6853], ["O", 0.9758, 0.6574, 0.4062], ["O", 0.4634, 0.3668, 0.409], ["La", 0.1409, 0.0507, 0.5196], ["O", 0.2789, 0.3362, 0.283], ["O", 0.658, 0.3936, 0.7439], ["O", 0.0954, 0.9893, 0.3168], ["O", 0.4312, 0.0044, 0.9397], ["La", 0.7174, 0.1236, 0.3425], ["La", 0.2253, 0.0013, 0.8966], ["Zr", 0.4023, 0.4837, 0.2888], ["O", 0.9651, 0.8031, 0.1786], ["Zr", 0.2213, 0.2607, 0.739], ["O", 0.519, 0.1472, 0.4492], ["O", 0.7196, 0.7159, 0.2506], ["Zr", 0.5056, 0.0188, 0.1039], ["La", 0.3034, 0.363, 0.0377], ["O", 0.0451, 0.9019, 0.7895], ["O", 0.6334, 0.918, 0.2922], ["O", 0.8512, 0.2134, 0.755], ["O", 0.481, 0.3677, 0.1629], ["O", 0.6006, 0.1348, 0.9867], ["Zr", 0.9799, 0.5606, 0.5516], ["O", 0.6879, 0.9755, 0.5286], ["O", 0.8265, 0.0443, 0.1747], ["La", 0.535, 0.3144, 0.5924], ["O", 0.2907, 0.3854, 0.6216], ["O", 0.9208, 0.3144, 0.9483], ["O", 0.9231, 0.2298, 0.3608], ["O", 0.5581, 0.1534, 0.2108], ["O", 0.2688, 0.5301, 0.4108], ["O", 0.7073, 0.6976, 0.5637], ["Zr", 0.5455, 0.6998, 0.645], ["Zr", 0.4739, 0.1607, 0.855], ["La", 0.3152, 0.7002, 0.0358], ["La", 0.6704, 0.8493, 0.8727], ["O", 0.591, 0.1234, 0.7173], ["O", 0.1082, 0.8391, 0.5159], ["O", 0.5344, 0.8544, 0.7232], ["Zr", 0.5555, 0.7586, 0.2002], ["O", 0.1824, 0.7642, 0.2746], ["Zr", 0.9581, 0.0706, 0.816], ["Zr", 0.7532, 0.0868, 0.6492], ["O", 0.9313, 0.0908, 0.578], ["O", 0.5586, 0.6562, 0.0599], ["O", 0.3845, 0.1889, 0.6945], ["O", 0.6274, 0.6559, 0.8121], ["O", 0.103, 0.2636, 0.5805], ["O", 0.8517, 0.8852, 0.3665], ["O", 0.4835, 0.5303, 0.687], ["Zr", 0.4116, 0.2088, 0.3217], ["La", 0.2773, 0.5563, 0.7422], ["O", 0.0925, 0.6304, 0.6552], ["O", 0.688, 0.4276, 0.9674], ["O", 0.8978, 0.5323, 0.8796], ["La", 0.027, 0.7842, 0.9769], ["O", 0.6293, 0.8934, 0.0735], ["O", 0.1695, 0.3971, 0.8496], ["O", 0.2816, 0.1861, 0.4487], ["O", 0.1064, 0.3582, 0.1028], ["La", 0.3195, 0.7392, 0.4282], ["Zr", 0.8183, 0.3834, 0.8102], ["O", 0.3189, 0.944, 0.3997], ["O", 0.2221, 0.7557, 0.8508], ["O", 0.196, 0.889, 0.0647], ["O", 0.1226, 0.6067, 0.0171], ["O", 0.821, 0.7834, 0.0049], ["Zr", 0.5541, 0.5022, 0.8568], ["O", 0.3324, 0.7185, 0.63], ["Zr", 0.2168, 0.3578, 0.4635], ["O", 0.2629, 0.9538, 0.6706], ["Zr", 0.248, 0.945, 0.2331], ["O", 0.3846, 0.5367, 0.9157], ["O", 0.295, 0.5397, 0.1596], ["O", 0.3439, 0.0911, 0.1843], ["O", 0.89, 0.4279, 0.6341], ["O", 0.2924, 0.196, 0.9027], ["Zr", 0.7995, 0.8777, 0.1752], ["La", 0.7715, 0.5875, 0.0691], ["Zr", 0.0193, 0.8264, 0.3509], ["La", 0.4583, 0.9901, 0.5731], ["O", 0.936, 0.5118, 0.1299], ["La", 0.0962, 0.5441, 0.2435], ["O", 0.5206, 0.7978, 0.4864], ["O", 0.0514, 0.4368, 0.445], ["O", 0.8053, 0.9813, 0.7845], ["O", 0.7418, 0.231, 0.5357], ["La", 0.9467, 0.2124, 0.1354], ["O", 0.4902, 0.3237, 0.9169], ["Zr", 0.6991, 0.8202, 0.4378], ["O", 0.1165, 0.1239, 0.7563]]}, "run_times": ["r²SCAN and HSE06 on the channel's crystal in our DFT code (8 atoms): 8 s on 16 vCPUs (Intel Xeon).", "melt, quench and vibrations of the glass with PET-MAD, 6 runs (98 atoms): 708 to 824 s each on 4 vCPUs (Intel Xeon).", "r²SCAN relaxation of the glass in our DFT code, 6 runs (98 atoms): 171 to 575 s each on 16 vCPUs (AMD EPYC, Intel Xeon).", "levels of the glass in our DFT code, once with HSE06 and twice with dielectric-dependent PBE0, 6 runs (98 atoms): 228 to 655 s each on 16 vCPUs (AMD EPYC, Intel Xeon).", "melt and quench of the insulator on the channel with PET-MAD, 10 runs (264 atoms): 889 to 1,684 s each on 16 vCPUs (AMD EPYC, Intel Xeon).", "r²SCAN relaxation of the stack in our DFT code, 10 runs (360 atoms): 170 to 428 s each on 16 vCPUs (AMD EPYC, Intel Xeon)."]}